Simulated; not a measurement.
{"formula": "Ca4Rh3H12", "space_group": "Im-3m", "property": "surface energy and work function", "of": {"face": "(2 1 1)", "terminations": ["H, with H (out of 4 H) at 0.64 Å and Ca2RhH2 at 1.38 Å beneath it as cut", "3 H (out of 4 H), with Ca2Rh2 at 0.71 Å beneath it as cut"]}, "method": {"name": "r²SCAN on a slab", "program": "dft", "known_error": "In our r²SCAN tests, work functions were 0.2 eV too low on average and up to 0.7 (37 faces of 16 crystals), and five elements' mean surface energies within 21% of measurement; compounds' are untested."}, "notes": ["The surface stress is rough: in our test on one face of a metal, it went from 0.8 to 1.9 N/m with the mesh and the thickness.", "The cut isn't flat, but goes round some atoms.", "The cut breaks 34.1 Ca–H (2.57 Å) and 6.2 Rh–H (1.81 Å) bonds per nm², for the two new faces together.", "The slab's two sides differ, so its energy and stress are their means, and any pair of numbers is in the order of the terminations.", "The slab is bare and stoichiometric. A learned potential (PET-OMat) chose its cut and starting positions, from which r²SCAN relaxed it, with its middle held. A reconstruction may have been missed, and no other thickness was tried."], "caution": "Some of these results are doubtful; see the notes after them.", "structure": {"cell": {"a": 7.26}, "sites": [["Ca", "8c", 0.25, 0.25, 0.25], ["Rh", "6b", 0, 0.5, 0.5], ["H", "12d", 0.25, 0, 0.5], ["H", "12e", 0.2669, 0, 0]], "relaxed_in": "r²SCAN", "starting_structure": "a calculated one from the Materials Project", "slab": {"atoms": 76, "thickness_A": 11.9, "surface_cell": {"a": 6.29, "b": 10.27, "gamma": 90.0}}}, "values": {"mean_surface_energy_J_per_m2": 1.01, "work_function_eV": [2.78, 3.36], "mean_tensile_surface_stress_averaged_over_directions_N_per_m": 0.9, "outer_atoms_move_out_from_slab_middle_A": [{"H": -0.19}, {"H": {"least": -0.23, "greatest": -0.11}}]}, "ground_state": {"method": "r²SCAN", "program": "dft", "energy_above_hull_meV_per_atom": 0, "magnetic_order": "none"}, "notes_on_the_results": {"notes": ["Those differ slightly, which adds to the error of any difference between the runs, and can by itself fail a check.", "Another cut of this face gives 1.04 J/m², as the mean of its two sides."]}, "run_times": {"this_property": ["The learned potential PET-OMat, first guess at the structure, which DFT may not use (19 atoms): 10 s on 4 vCPUs (AMD EPYC).", "The learned potential PET-OMat, screening and relaxations of candidate slabs, 4 runs: from 44 s (at most 112 atoms, 1 face) to 3.8 min (at most 112 atoms, 5 faces) on 16 vCPUs (AMD EPYC), summing to 7.9 min.", "r²SCAN relaxation in a fixed cell, 5 runs (cell with vacuum): from 32 s (38 atoms, 36 k-points, 5 steps) to 1.7 min (76 atoms, 24 k-points, 7 steps) on 16 vCPUs (AMD EPYC), summing to 4.9 min.", "r²SCAN single point, 7 runs: from 19 s (19 atoms, 1,053 k-points) to 2.4 min (76 atoms, 54 k-points, cell with vacuum) on 16 vCPUs (AMD EPYC), summing to 7.3 min.", "r²SCAN single point (57 atoms, 64 k-points, cell with vacuum): 1.7 min on 16 vCPUs (Intel Xeon).", "Together these used 5.9 vCPU-hours.", "These runs were for 5 cuts of its faces together."]}}